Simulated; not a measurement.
{"formula": "TiNb2Te4Se2", "space_group": "R3m", "property": "relaxed structure and formation energy", "method": {"name": "r²SCAN+rVV10", "program": "dft", "known_error": "On layered crystals in our tests, it missed measured formation enthalpies by 0.08 eV per atom and volumes by 1.9% on average. Its competing phases and elements may have used any of our builds. Put on one zero, their energies agreed within 0.13 meV per atom in nine of ten, but about one magnetic run in fifty ended in another state."}, "notes": ["A learned potential took the relaxation's first steps, and DFT finished it. No distortion of lower symmetry was looked for, except any that an order of spins or orbitals brings, so the crystal may be unstable against one.", "The values with spin–orbit coupling rest on a further run, with no atom moved and the spins started along c. All the others leave it out.", "The hull is built from a list of measured and predicted phases of these elements, in the same method. Most of those were relaxed by a learned potential and then loosely by DFT, which in a few left the potential's cell as it was.", "In our tests the cohesive energies of 22 transition metals missed by 0.4 eV per atom on average, and a compound carries its elements' errors in proportion.", "The states at the Fermi level are averaged over about 0.1 eV.", "A label such as Nb1 counts that element's sites, in the structure's order.", "Our list of phases has no other structure of this formula, so none was compared.", "r²SCAN+rVV10 can give a metal moments that are too large, or that the real one lacks, and can choose the wrong order."], "caution": "Some of these results are doubtful; see the notes after them.", "values": {"formation_energy_eV_per_atom": -0.736, "energy_above_hull_meV_per_atom": 78, "cohesive_energy_eV_per_atom": 4.5, "band_gap_eV": 0.0, "states_at_fermi_level_per_eV_per_atom": 0.44, "unenhanced_sommerfeld_coefficient_mJ_per_K2_per_mol_of_atoms": 1.05, "density_g_per_cm3": 6.46, "volume_Å3_per_atom": 25.74, "magnetic_order": "ferromagnetic", "kind_of_order_is_decided_in_this_method": false, "net_moment_μB_per_formula_unit": 1.64, "formation_energy_with_spin_orbit_eV_per_atom": -0.734, "band_gap_with_spin_orbit_eV": 0.0, "states_at_fermi_level_with_spin_orbit_per_eV_per_atom": 0.47, "dimensions_of_bonding": 2, "is_polar": true, "nearest_neighbours_Å": {"Ti–Se": 2.61, "Nb–Te": 2.8}, "neighbours": {"Ti": "6 Se (3 at 2.61 and 3 at 2.62 Å) [TiSe₆ trigonal prism]", "Nb1 and Nb2": "6 Te at 2.80 Å [NbTe₆ trigonal prism]", "Te1, Te2, Te3 and Te4": "3 Nb at 2.80 Å", "Se1 and Se2": "3 Ti at 2.61 to 2.62 Å"}, "shortest_distances_of_other_pairs_Å": {"Ti–Ti": 3.63, "Nb–Nb": 3.63}, "lowest_mixture_of_other_formulas": [{"formula": "TiNb4Se8", "space_group": "P6_3/mmc", "share_of_atoms": 0.361, "formation_energy_eV_per_atom": -1.154, "structure_is_by_analogy": true}, {"formula": "NbTe2", "space_group": "C2/m", "share_of_atoms": 0.25, "formation_energy_eV_per_atom": -0.547, "structure_is_from": "the Materials Project"}, {"formula": "TiTe2", "space_group": "P-3m1", "share_of_atoms": 0.25, "formation_energy_eV_per_atom": -0.83, "structure_is_from": "the Materials Project"}, {"formula": "NbTe4", "space_group": "P4/ncc", "share_of_atoms": 0.139, "formation_energy_eV_per_atom": -0.385, "structure_is_from": "the Materials Project"}], "energy_above_that_mixture_meV_per_atom": 78}, "structure": {"cell": {"a": 3.63, "c": 60.897}, "sites": [["Ti", "3a", 0, 0, 0], ["Nb", "3a", 0, 0, 0.2251], ["Nb", "3a", 0, 0, 0.4422], ["Te", "3a", 0, 0, 0.0785], ["Te", "3a", 0, 0, 0.1393], ["Te", "3a", 0, 0, 0.5281], ["Te", "3a", 0, 0, 0.5889], ["Se", "3a", 0, 0, 0.3077], ["Se", "3a", 0, 0, 0.359]], "relaxed_in": "r²SCAN+rVV10", "before_relaxation": {"source": "a calculated one from the Alexandria database", "space_group": "P3m1", "cell": {"a": 3.616, "c": 22.006}, "sites": [["Ti", "1a", 0, 0, 0], ["Nb", "1a", 0, 0, 0.3485], ["Nb", "1b", "1/3", "2/3", 0.6842], ["Te", "1a", 0, 0, 0.5986], ["Te", "1a", 0, 0, 0.7696], ["Te", "1b", "1/3", "2/3", 0.2627], ["Te", "1b", "1/3", "2/3", 0.4338], ["Se", "1b", "1/3", "2/3", 0.0718], ["Se", "1b", "1/3", "2/3", 0.9275]]}}, "notes_on_the_results": {"notes": ["The crystal's relaxation began in space group P3m1 with 9 atoms in the primitive cell, and didn't keep that symmetry.", "Through its 6 Se, Ti shares edges with 6 Ti. Through its 6 Te, each Nb shares edges with 6 Nb.", "The strongest bonds, judged by their lengths, form layers, and the shortest contact between those is Te–Se at 3.81 Å.", "The formation energy is relative to ω-Ti (lower in r²SCAN+rVV10 than its usual form), bcc Nb, trigonal Te and trigonal Se.", "The magnetic order is undecided, since the lowest states are too close to rank with confidence."]}, "run_times": {"relaxation_and_ground_state": ["The learned potential PET-MAD, first guess at the structure, which DFT may not use (9 atoms): 11 s on 4 vCPUs (AMD EPYC).", "r²SCAN+rVV10 single point, 8 runs (9 atoms): from 16 s (200 k-points, light settings) to 29 s (200 k-points, spin-polarised, light settings) on 4 vCPUs (AMD EPYC), summing to 3.4 min.", "r²SCAN+rVV10 single point, 28 runs (spin-polarised): from 8 s (9 atoms, 200 k-points, light settings) to 3.8 min (36 atoms, 144 k-points, light settings) on 16 vCPUs, summing to 27 min.", "r²SCAN+rVV10 relaxation, 21 runs (spin-polarised): from 20 s (9 atoms, 441 k-points, 4 steps) to 8.8 min (36 atoms, 108 k-points, 21 steps) on 16 vCPUs, summing to 53 min.", "r²SCAN+rVV10 single point, 4 runs (18 atoms, 100 k-points, spin-polarised, light settings): 49 s to 3.1 min each on 16 vCPUs (AMD EPYC), summing to 6.9 min.", "r²SCAN+rVV10 single point with band energies (9 atoms, 392 k-points, bands at 282 k-points, spin-polarised): 70 s on 16 vCPUs (AMD EPYC).", "r²SCAN+rVV10 single point with density of states (9 atoms, 100 k-points, 800-point k-mesh for the density of states, spin-polarised): 41 s on 16 vCPUs (AMD EPYC).", "r²SCAN+rVV10+SOC single point with density of states (9 atoms, 100 k-points, 800-point k-mesh for the density of states): 1.8 min on 16 vCPUs (AMD EPYC).", "Together these used 24 vCPU-hours."]}}